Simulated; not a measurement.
{"formula": "CoRh4Zn2Sn", "space_group": "P4/mmm", "property": "electric field gradients and quadrupole couplings", "method": {"name": "r²SCAN", "program": "dft", "known_error": "In our tests on 74 crystals, none a known magnet or with a U, 83 quadrupole couplings lay typically 10% from the measured ones, but small ones can be far off, and in four salts with nearly degenerate d orbitals Fe's Mössbauer splittings were mostly 1.6 to 3 times too large."}, "notes": ["The gradients are for atoms at rest. Vzz is the tensor's principal value of largest size. A coupling is the size of eQVzz/h, for the isotope's tabulated quadrupole moment Q (Stone, IAEA, INDC(NDS)-0833, 2021). A site's number counts its element's sites in the structure's order.", "Spin–orbit coupling is left out, which can move the gradients at and beside Sn. In our tests it moved some heavy elements' by next to nothing, and Bi's in Bi₂Se₃ by over half.", "The gradients are those of the magnetic state, whose order, uneven filling of the orbitals or slight distortion can give a site a gradient or an asymmetry that the structure's symmetry forbids. Where it makes a site's atoms differ, the largest is given. An NQR line leaves out the hyperfine field of that order, which would split it.", "The remaining notes are on the crystal's structure and ground state.", "r²SCAN puts the magnetic metals Cr, Fe and Co too low in energy beside many of their compounds, so one that has been made can seem unstable, most of all where that element is among its competing phases.", "r²SCAN can give a metal moments that are too large, or that the real one lacks, and can choose the wrong order."], "caution": "Some of these results are doubtful; see the notes after them.", "structure": {"cell": {"a": 4.305, "c": 6.042}, "sites": [["Co", "1a", 0, 0, 0], ["Rh", "4i", 0, 0.5, 0.2421], ["Zn", "1b", 0, 0, 0.5], ["Zn", "1c", 0.5, 0.5, 0], ["Sn", "1d", 0.5, 0.5, 0.5]], "relaxed_in": "r²SCAN", "starting_structure": "a calculated one from the Open Quantum Materials Database"}, "values": {"sites": {"Co": {"Vzz_1e21_V_per_m2": -13.1, "asymmetry": 0.0, "Vzz_axis": "along c", "isotope": "59Co", "quadrupole_coupling_size_MHz": 133, "highest_NQR_line_MHz": 28.4}, "Rh": {"Vzz_1e21_V_per_m2": 1.0, "asymmetry": 0.22}, "Zn1": {"Vzz_1e21_V_per_m2": -1.35, "asymmetry": 0.0, "isotope": "67Zn", "quadrupole_coupling_size_MHz": 3.99, "highest_NQR_line_MHz": 1.2}, "Zn2": {"Vzz_1e21_V_per_m2": 1.55, "asymmetry": 0.0, "isotope": "67Zn", "quadrupole_coupling_size_MHz": 4.59, "highest_NQR_line_MHz": 1.38}, "Sn": {"Vzz_1e21_V_per_m2": 0.64, "asymmetry": 0.0}}}, "ground_state": {"method": "r²SCAN", "program": "dft", "energy_above_hull_meV_per_atom": 53, "magnetic_order": "ferromagnetic"}, "notes_on_the_results": {"notes": ["By Löwdin's projections, Co's d orbitals hold 7.49 electrons, and dxy + dx²−y² − (dxz + dyz)/2 − dz² is −0.46, with z along the axis of Vzz. These counts move charge from anions to cations, so they compare only between sites with like neighbours, and to about 0.03 electron. A positive imbalance makes Vzz more positive, but uneven p orbitals, which aren't counted, often outweigh it.", "At Rh, Zn1, Zn2 and Sn, a coarser mesh of k-points may change the gradient by up to a quarter, or by 0.04 × 10²¹ V/m² where it is small."]}, "run_times": {"this_property": ["r²SCAN single point with electric field gradients, 2 runs (8 atoms, spin-polarised): 26 s (1,694 k-points) and 96 s (3,528 k-points) on 16 vCPUs (Intel Xeon).", "r²SCAN single point (8 atoms, 784 k-points, spin-polarised): 2.6 min on 4 vCPUs (Intel Xeon).", "Together these used 43 vCPU-minutes."]}}